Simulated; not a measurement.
{"formula": "Nd2Mn3Cu9As7", "space_group": "P-6", "property": "optical response and colour of a metal", "method": {"name": "r²SCAN", "program": "our DFT code", "known_error": "In our tests on 21 metals, its reflectance near 633 nm missed the measured one by 4 percentage points in the median, but by 19 to 28 in copper, TiN and AuAl₂, and in an earlier test by 38 in VN."}, "notes": ["The spectrum is that of independent particles, without local fields or spin–orbit coupling. The free electrons' damping isn't calculated, but taken as 0.1 eV. The transitions between bands are smeared by 0.1 eV, and their lifetimes, which would smooth peaks and dips, are left out.", "A reflectance is a flat surface's at normal incidence, and the colour is that of its mirror reflection in daylight. They and ε are means over polarisations. The film is free-standing and has that mean ε, and the sunlight is AM1.5G. The sphere is far smaller than the wavelength, and a value for a range is a mean over photon energy.", "The remaining notes are on the crystal's structure and ground state.", "Nd is calculated as trivalent, with its 4f electrons held in the core, so their moment and levels are left out. Its PAW file is pslibrary's, regenerated with an added f projector that was set by agreement with VASP.", "r²SCAN can give a metal moments that are too large, or that the real one lacks, and can choose the wrong order."], "caution": "Some of these results are doubtful; see the notes after them.", "structure": {"cell": {"a": 9.888, "c": 3.972}, "sites": [["Nd", "1a", 0, 0, 0], ["Nd", "1d", "1/3", "2/3", 0.5], ["Mn", "3j", 0.4465, 0.211, 0], ["Cu", "3j", 0.0889, 0.7104, 0], ["Cu", "3k", 0.0407, 0.2849, 0.5], ["Cu", "3k", 0.504, 0.4544, 0.5], ["As", "1f", "2/3", "1/3", 0.5], ["As", "3j", 0.0812, 0.4523, 0], ["As", "3k", 0.2484, 0.2112, 0.5]], "relaxed_in": "r²SCAN", "starting_structure": "a measured one from the Crystallography Open Database"}, "values": {"unscreened_plasma_energy_of_free_electrons_eV": null, "polarisation_of_plasmon_and_onset": "none, as they are those of the mean ε", "lowest_plasmon_eV": null, "interband_onset_eV": null, "reflectance_percent": {"450 nm": 49, "550 nm": 52, "633 nm": 53, "650 nm": 53}, "permittivity_at_633_nm": {"ε1": 9.4, "ε2": 24}, "interband_ε2": {"0.5 eV": 15, "0.75 eV": 13, "1 eV": 15, "1.25 eV": 21, "1.5 eV": 26, "2 eV": 24, "3 eV": 15, "5 eV": 8.2}, "colour_CIELAB": {"L*": 77, "a*": 0, "b*": 3, "C*": 3}, "sunlight_absorbed_by_an_opaque_piece_percent": 49, "daylight_through_a_10_nm_film_percent": 20, "width_of_hyperbolic_range_eV": 0.0, "absorption_of_a_small_sphere_in_water_um2_per_um3": {"400 to 700 nm": 12, "700 to 1350 nm": 2.9}, "mean_interband_ε2_from_800_to_2500_nm": 18}, "ground_state": {"method": "r²SCAN", "program": "our DFT code", "energy_above_hull_meV_per_atom": 32, "magnetic_order_without_4f_moments": "ferrimagnetic", "kind_of_order_is_decided_in_this_method": false}, "notes_on_the_results": {"notes": ["In this method it is a semimetal, whose few free carriers depend on how the Fermi level is smeared. Their plasma energy comes out about 1.2 eV (0.9 across c and 1.6 along c), which is too rough to count as a value, and the plasmon gets none either.", "Up to 8 eV, the mean ε₂ of the transitions between bands has a local peak of 25 at 1.6 eV. It is already over 1 at 0.3 eV, the lowest energy that is looked at, so no onset is given.", "At 633 nm, depending on the polarisation, it reflects 53% across c and 51% along c, a contrast of 3 points by the unrounded values.", "The absorption of a small sphere of it in water has no strong, clear peak between 0.5 and 5 eV, but rises to 50 μm² per μm³ by 5 eV. The sphere's plasmon needs ε₁ near −3.5 and a small ε₂.", "From 3.61 eV to 4.55 eV, ε₁ is negative for one polarisation and positive for another, and that is the widest of several such stretches. But to count as hyperbolic it has to be larger in size than ε₂ in both, and no such range is 0.05 eV wide. Within that stretch it comes nearest at 4.03 eV, where ε is 0.46 + 9.9i across c and −0.54 + 10i along c.", "r²SCAN puts the filled d bands of Cu too high, so any transitions from them begin too low, in a true metal by some tenths of an eV. These are the figures of the magnetic order that is given, and can change much with that order. The plasma energy and colour can be far off if the moments are false. Its magnetic order, with its orbitals, has less symmetry than the structure, and so adds to any difference between polarisations. Domains, or warmth, would average that part out. The 4f electrons of Nd are held in the core, so every transition from or to them is missing.", "The remaining notes are on the crystal's structure and ground state.", "The magnetic order is undecided, since the lowest states are too close to rank with confidence.", "A non-collinear magnetic order, of which none was calculated, is likely to be lower.", "In its magnetic order, a distortion shifts atoms by up to 0.03 Å, which is averaged out in the structure that is given."]}, "run_times": {"this_property": ["Our DFT code, r²SCAN single point with independent-particle optics (21 atoms, 468 k-points, 126 empty bands, k·p interpolation between the k-points, spin-polarised): 11 h on 16 vCPUs (AMD EPYC)."]}}